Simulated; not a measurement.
{"formula": "CuNbO3F", "space_group": "P-1", "property": "surface energy and band edges", "of": {"face": "(0 1 0)", "termination": "O, with Cu at 0.24 Å beneath it as cut"}, "method": {"name": "r²SCAN on a slab, with HSE06 for the band edges that are marked so", "program": "dft", "known_error": "Magnets with a gap are untested, and on ten faces of other crystals ionisation energies were on average 0.8 eV too low in r²SCAN and 0.4 eV off in HSE06, and up to 1.7 and 1.1 too low."}, "notes": ["The slab was started in the crystal's magnetic order, and no other was tried at the face.", "The band edges are the crystal's own, and leave out the face's states in the gap.", "The moments are sizes, for each element's outermost atoms, however deep those lie. Each is within a sphere whose radius is about 0.4 of its atom's shortest bond, so a change in that bond at the face changes the value by that alone.", "The cut breaks 8.0 Cu–O (1.96 Å) bonds per nm², for the two new faces together.", "The slab's atoms weren't shaken in DFT, so any distortion that orders the orbitals at the face may have been missed. In our tests with a U on six faces whose ions have a choice of orbitals, shaking lowered two surface energies, by 12 and 23%.", "The slab is bare and stoichiometric. A learned potential (PET-OMat) chose its cut and starting positions, from which r²SCAN relaxed it, with its middle held. A reconstruction may have been missed.", "The remaining notes are on the crystal's structure and ground state.", "r²SCAN can choose the wrong magnetic order, or give one to a crystal that really has none."], "caution": "The crystal's structure or ground state is in some doubt; see the notes after the results.", "structure": {"cell": {"a": 3.779, "b": 6.62, "c": 6.593, "alpha": 66.76, "beta": 86.75, "gamma": 81.34}, "sites": [["Cu", "2i", 0.2136, 0.3552, 0.1914], ["Nb", "2i", 0.2352, 0.1641, 0.7798], ["O", "2i", 0.1759, 0.3955, 0.8878], ["O", "2i", 0.2217, 0.3079, 0.4892], ["O", "2i", 0.2516, 0.9179, 0.1458], ["F", "2i", 0.3331, 0.85, 0.7588]], "relaxed_in": "r²SCAN", "starting_structure": "a measured one from the Crystallography Open Database", "slab": {"atoms": 72, "thickness_A": 18.1, "surface_cell": {"a": 3.78, "b": 13.19, "gamma": 93.2}}}, "values": {"surface_energy_J_per_m2": 0.54, "ionisation_energy_eV": 7.35, "electron_affinity_eV": 5.6, "ionisation_energy_hse06_eV": 8.46, "electron_affinity_hse06_eV": 4.43, "gap_at_face_eV": 1.21, "empty_surface_states_below_conduction_bottom_eV": 0.54, "tensile_surface_stress_averaged_over_directions_N_per_m": 1.1, "outer_atoms_move_out_from_slab_middle_A": {"O": -0.14}, "moment_within_spheres_of_topmost_atoms_μB": {"Cu": 0.67}, "their_moment_within_spheres_in_the_crystal_μB": {"Cu": 0.69}}, "ground_state": {"method": "r²SCAN", "program": "dft", "energy_above_hull_meV_per_atom": 27, "magnetic_order": "antiferromagnetic"}, "notes_on_the_results": {"notes": ["The remaining notes are on the crystal's structure and ground state.", "Without a U, the gap in r²SCAN of a compound with moments on an open d shell can be several times too narrow."]}, "run_times": {"this_property": ["The learned potential PET-OMat, first guess at the structure, which DFT may not use (24 atoms): 11 s on 4 vCPUs (AMD EPYC).", "The learned potential PET-OMat, screening and relaxations of candidate slabs, 4 runs: from 3.1 min (at most 96 atoms, 1 face) to 9.3 min (at most 96 atoms, 12 faces) on 16 vCPUs (AMD EPYC), summing to 23 min.", "r²SCAN relaxation in a fixed cell, 3 runs (spin-polarised, cell with vacuum): from 33 s (48 atoms, 10 k-points, 5 steps) to 66 s (72 atoms, 6 k-points, 7 steps) on 16 vCPUs (AMD EPYC), summing to 2.4 min.", "r²SCAN single point, 5 runs (spin-polarised): from 17 s (24 atoms, 42 k-points) to 4.2 min (72 atoms, 6 k-points, cell with vacuum) on 4 vCPUs, summing to 6.5 min.", "r²SCAN single point (48 atoms, 12 k-points, spin-polarised, cell with vacuum): 39 s on 16 vCPUs (AMD EPYC).", "r²SCAN relaxation in a fixed cell, 5 runs (spin-polarised, cell with vacuum): from 90 s (72 atoms, 10 k-points, 6 steps) to 8.4 min (144 atoms, 6 k-points, 9 steps) on 16 vCPUs (AMD EPYC), summing to 18 min.", "r²SCAN single point, 10 runs (spin-polarised): from 19 s (48 atoms, 4 k-points, cell with vacuum) to 6.1 min (144 atoms, 12 k-points, cell with vacuum) on 16 vCPUs (AMD EPYC), summing to 16 min.", "r²SCAN single point with band energies, 5 runs (spin-polarised): from 10 s (24 atoms, 24 k-points, bands at 1 k-point) to 12 min (144 atoms, 12 k-points, bands at 17 k-points, cell with vacuum) on 16 vCPUs (AMD EPYC), summing to 21 min.", "HSE06 single point with band energies (24 atoms, 24 k-points, bands at 3 k-points, spin-polarised): 52 s on 16 vCPUs (AMD EPYC).", "HSE06 single point, 4 runs (spin-polarised, cell with vacuum): from 97 s (48 atoms, 4 k-points) to 21 min (96 atoms, 6 k-points) on 16 vCPUs (AMD EPYC), summing to 30 min.", "Together these used 30 vCPU-hours.", "These runs were for 4 cuts of its faces together."]}}